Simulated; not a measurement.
{"formula": "Rb2Na3ReO6", "space_group": "C2/m", "property": "point defect", "of": {"defect": "Na on Rb's site"}, "method": {"name": "HSE06 supercell at one k-point, with the atoms held where r²SCAN left them after a search in PBEsol, and corrected for its size", "program": "VASP 6.6.1, with our DFT code for the band gap and the permittivities, and pydefect 0.10.1 for the correction", "known_error": "This sort of defect wasn't checked systematically, but donors' levels deeper than 0.1 eV were 0.3 eV from measured ones on average, and anion vacancies' 0.5 eV; it binds localised holes less deeply than our study in r²SCAN, by up to 2 eV in the widest gaps."}, "notes": ["Charges from +2 to −2 were calculated, in a supercell of 48 atoms whose images lie 9.6 Å apart. There, at one mean-value k-point, away from Γ, VASP relaxed 16 defect structures with PBEsol, and then, with r²SCAN, the best at each charge that the defect held. A relaxation stops, often at its first step in the second functional, once it is predicted to gain under 4 meV more in the first or 8 meV in the second, and that gain is counted. One that runs out of steps may have up to 50 meV left. The size correction (after Kumagai and Oba) uses a static permittivity of 10.0 to 17.6 by axis.", "An electron that might trap itself beside it wasn't sought.", "The remaining notes are on the crystal's structure and ground state.", "The gap in r²SCAN is typically 20 to 30% too narrow, by our tests."], "caution": "Some of these results are doubtful; see the notes after them.", "structure": {"cell": {"a": 5.78, "b": 10.392, "c": 6.466, "beta": 115.15}, "sites": [["Rb", "4g", 0, 0.3251, 0], ["Na", "2a", 0, 0, 0], ["Na", "4h", 0, 0.1659, 0.5], ["Re", "2d", 0, 0.5, 0.5], ["O", "4i", 0.3033, 0, 0.6673], ["O", "8j", 0.2179, 0.371, 0.6952]], "relaxed_in": "r²SCAN", "starting_structure": "a calculated one from the Open Quantum Materials Database"}, "values": {"stable_charges": null, "transition_levels": null}, "ground_state": {"method": "r²SCAN", "program": "our DFT code", "energy_above_hull_meV_per_atom": 43, "magnetic_order": "none"}, "notes_on_the_results": {"notes": ["VASP then ran HSE06 on four of the defect's structures and on the perfect cell, with the atoms held. Those are the states that were stable in r²SCAN or might become so, and the hybrid hasn't tested any other charge. The valence-band top is the perfect cell's highest level, moved by r²SCAN's step from its k-point to the true top, and the gap of 3.5 eV is HSE06's by our DFT code. These values leave out spin–orbit coupling, which narrows the ground state's gap by 0.05 eV.", "Its levels in HSE06 aren't settled, since not every run finished soundly.", "Counting from the valence-band top, the study from r²SCAN's energies, in the same gap, has (+2/+1) unsettled at 0.60 eV; (+1/0) at 1.23 eV. That study's energy at a charge of +1 isn't plain r²SCAN's, whose self-interaction tends to spread a carrier. The trapped hole's energy is taken from its orbital, as calculated in the same structure without that carrier.", "These further numbers aren't settled. By HSE06's own states, at +2, +1 and 0, the metastable (+1/0) lies 1.04 eV above the valence-band top, and (+2/0) lies 1.10 eV above the valence-band top."]}, "run_times": {"this_property": ["Our DFT code, r²SCAN single point (12 atoms, 4×4×4 k-mesh): 11 s on 4 vCPUs (Intel Xeon).", "Our DFT code, HSE06 single point (12 atoms, 4×4×4 k-mesh): 22 s on 16 vCPUs (AMD EPYC).", "Our DFT code, r²SCAN single point with band energies (12 atoms, 5×5×5 k-mesh, bands at 4 k-points): 13 s on 4 vCPUs (Intel Xeon).", "Our DFT code, r²SCAN DFPT Γ-point phonons, permittivity and Born charges with their ground state (12 atoms, 100 k-points, further k-points of its own for the field's response): 41 s on 16 vCPUs (Intel Xeon).", "pydefect, finite-size charge corrections, 25 runs: 2 to 3 s each on 4 vCPUs, summing to 56 s.", "Its runs, timed or not, include those on the perfect crystal, and the semilocal search for the defect's structures."]}}